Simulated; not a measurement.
{"material": "amorphous SiO₂/largely crystalline HfO₂ with an oxide layer of 50% Bi and 50% Zr", "family": "dipole layers between amorphous silica and largely crystalline hafnia", "design": {"dopant": "Bi", "codopant": "Zr", "share": 50}, "added_cations_1e14_per_cm2": {"Bi": 3.63, "Zr": 3.63}, "method": "Learned potentials made this structure. NEP89 quenched the two films, and PET-MAD relaxed them, and then, with every mass set to 25 u, melted the middle of the stack at 5000 K, held it at 3200 K for 4.5 ps, cooled it to 1400 K in 9 ps and then to 100 K, and relaxed it. r²SCAN at 500 eV (PAW, Γ point, dipole correction) then relaxed it for up to 12 steps, towards 0.12 eV/Å. Atoms tagged 0 stayed where the potentials put them, and those tagged 2 moved as one body. The undoped stacks' and crystalline oxides' values were calculated beforehand in the DFT code, with the same PAW files. A threshold shift is the vacuum step of a blank, which is the same stack with a layer of HfO₂, less this stack's.", "check_against_measurements": "This method missed its check: for six elements, differences between mean shifts were 0.32 V off, where 0.25 was allowed and predicting no change gives 0.44. That supports a large change's direction, and not its size. The other quantities are unchecked. No measured shift was compared for Bi. No measured shift was compared for Zr.", "limits": "There is no silicon channel, gate metal or fixed charge, and the layer was put at the interface by hand. The potentials have no explicit long-range electrostatics. PET-MAD's energies favour large dipoles more than r²SCAN's do, so it probably exaggerates differences between layers. The slab's free faces can set its gap. The melt's height is fixed by an assumed volume for each oxide, which the added thickness mostly repeats.", "note": "This is one small glass. Its step scatters from glass to glass by 0.6 to 1.2 V, depending on the layer, so only the mean of many is a prediction. A state's shares are as the DFT code divides it among the atoms, and another division would give other shares.", "zero_of_the_shifts": "The blank only adds HfO₂ to HfO₂, which should shift nothing, yet its vacuum step lies 0.26 ± 0.05 V from that of the stack with no layer, for an unknown cause. So the zero of these shifts is unsure by about that much, and those from the blank were mostly more negative than the measured ones.", "threshold_shift_of_all_cells_V": {"mean": -0.333, "standard_error": 0.068, "cells": 127, "mean_from_the_stack_with_no_layer": -0.069}, "r2SCAN": {"vacuum_step_hafnia_less_silica_eV": -2.655, "slab_gap_eV": 3.268, "highest_filled_state_shares": {"O": 0.95, "Si": 0.04, "Hf": 0.0, "Zr": 0.0, "Bi": 0.0}, "lowest_empty_state_shares": {"O": 0.41, "Si": 0.01, "Hf": 0.15, "Zr": 0.06, "Bi": 0.37}, "threshold_shift_V": 1.037, "largest_force_left_eV_per_angstrom": 0.116, "dopants": {"Bi": {"effective_coordination_number": 3.48, "oxygen_bond_angstrom": 2.177, "share_of_its_oxygens_on_Si": 0.38, "share_of_its_oxygens_on_Hf": 0.46}, "Zr": {"effective_coordination_number": 4.92, "oxygen_bond_angstrom": 2.059, "share_of_its_oxygens_on_Si": 0.42, "share_of_its_oxygens_on_Hf": 0.47}}, "Si_O_Si_bridges": 42, "oxygens_on_one_Si": 13, "O_O_bonds": 0}, "structure_from_the_learned_potentials": {"cell_angstrom": [10.5, 10.5, 30.0], "elements": "O O O O O O Si Si O Si Si O Si Si O O O Si O O O O O Si O Si O O O O O O Si O O Si Si Si O Si O O O O Si O O O Si O O Si Si Si O Si O O O Si O Si O O O Si O O O Si O O O Hf O Hf O O Hf O O O O O Hf Hf O O O O O O Hf O Hf O O O O Hf O O O O O O Hf Hf Hf Hf O O Hf O O O Hf Hf O O O Hf O O O Hf Hf Hf O Hf O O O Hf Hf O O Hf O O O O O Hf Zr O O Bi O O Zr Bi O O Zr Bi Zr O O Bi O O O O O O", "tags": "0100101101011100000011111000011001011101100101010000111000100011111111112112211222121222121121121111222111121211222221222121222221211211121121111111111111111111111111", "positions_angstrom": [[6.141, 8.973, 7.675], [9.554, 3.051, 13.418], [9.391, 1.949, 9.435], [10.166, 5.298, 6.629], [1.053, 7.593, 10.088], [6.963, 2.756, 8.788], [8.331, 3.207, 9.573], [10.312, 6.1, 13.078], [1.742, 6.793, 5.857], [4.929, 9.126, 10.858], [8.683, 5.002, 7.235], [8.69, 0.14, 11.454], [8.348, 3.9, 12.701], [5.068, 10.395, 16.098], [5.403, 3.307, 6.83], [3.148, 7.397, 8.034], [1.824, 9.548, 8.358], [3.17, 6.574, 6.629], [3.683, 3.306, 8.808], [4.172, 9.455, 9.424], [6.022, 10.267, 11.451], [10.33, 0.412, 14.34], [2.272, 9.225, 14.283], [2.827, 3.517, 10.185], [3.903, 9.072, 12.142], [0.199, 6.823, 6.379], [8.494, 9.266, 6.951], [4.538, 7.1, 5.901], [6.724, 8.22, 5.38], [3.818, 3.802, 11.493], [0.713, 3.065, 15.668], [7.877, 6.436, 7.014], [0.592, 8.653, 8.945], [1.809, 4.815, 9.956], [10.077, 9.801, 9.428], [9.025, 0.403, 9.894], [3.494, 9.935, 13.452], [7.387, 10.143, 12.294], [7.638, 0.006, 9.189], [8.374, 8.016, 14.146], [5.083, 8.353, 18.878], [3.407, 5.007, 6.881], [8.854, 4.558, 8.808], [5.832, 7.821, 10.645], [5.357, 8.448, 6.318], [9.909, 7.624, 13.588], [4.016, 9.436, 6.66], [8.423, 1.37, 15.979], [8.147, 7.855, 6.169], [7.968, 3.675, 6.55], [6.979, 1.038, 6.842], [7.304, 10.127, 7.663], [3.04, 2.515, 12.498], [1.856, 6.296, 10.685], [7.561, 0.59, 13.632], [4.506, 4.257, 7.796], [0.11, 7.644, 7.781], [5.345, 5.358, 8.71], [7.53, 8.6, 12.906], [3.329, 9.028, 8.108], [9.567, 7.525, 5.401], [6.842, 2.643, 7.178], [8.044, 3.449, 11.159], [1.045, 6.126, 12.098], [4.76, 9.903, 14.563], [8.767, 0.44, 14.724], [4.193, 2.877, 13.74], [3.071, 0.897, 12.96], [2.264, 2.192, 10.927], [0.463, 3.469, 14.132], [0.307, 5.148, 14.33], [1.712, 3.189, 13.216], [10.324, 3.663, 24.618], [3.092, 8.731, 18.422], [10.296, 5.326, 20.933], [10.322, 10.353, 23.093], [5.072, 9.235, 22.806], [6.789, 5.446, 20.886], [5.02, 6.902, 20.494], [5.072, 6.513, 22.606], [5.073, 3.983, 22.796], [6.82, 3.664, 24.616], [1.754, 10.267, 19.108], [8.572, 9.238, 22.8], [4.932, 1.39, 20.523], [6.822, 5.102, 23.087], [10.325, 6.469, 24.558], [10.32, 1.22, 24.57], [3.134, 3.475, 17.418], [1.571, 9.233, 22.801], [10.307, 2.609, 20.779], [3.329, 5.394, 20.986], [1.571, 7.761, 24.19], [3.394, 0.166, 21.003], [3.51, 4.15, 19.258], [8.573, 3.988, 22.804], [10.261, 7.904, 20.621], [3.179, 7.839, 20.369], [8.608, 5.468, 19.051], [6.812, 9.395, 18.99], [5.08, 1.262, 22.609], [8.572, 6.516, 22.604], [3.319, 8.909, 24.62], [6.852, 0.308, 20.95], [5.733, 0.684, 18.811], [1.237, 7.746, 18.659], [6.727, 4.555, 18.849], [1.572, 2.514, 24.195], [8.55, 6.833, 20.556], [5.072, 7.762, 24.193], [1.58, 5.069, 19.071], [0.839, 2.318, 18.611], [10.324, 5.1, 23.087], [3.323, 6.467, 24.562], [1.577, 6.51, 22.604], [10.32, 8.91, 24.617], [3.322, 10.347, 23.092], [10.399, 9.309, 18.936], [6.822, 6.47, 24.561], [6.823, 8.911, 24.619], [8.573, 1.268, 22.609], [1.535, 1.274, 20.44], [1.574, 3.981, 22.8], [0.089, 7.297, 16.149], [3.324, 3.661, 24.617], [3.323, 5.099, 23.087], [8.571, 7.766, 24.189], [5.074, 2.516, 24.191], [3.325, 1.219, 24.561], [8.693, 1.365, 20.503], [1.568, 1.261, 22.612], [3.396, 6.638, 10.917], [6.897, 8.026, 20.566], [6.822, 10.354, 23.094], [10.232, 4.034, 19.265], [10.256, 0.038, 20.794], [8.928, 5.441, 12.549], [8.573, 2.515, 24.195], [3.097, 2.541, 20.365], [5.407, 3.205, 19.713], [6.827, 1.221, 24.569], [3.266, 7.183, 17.095], [6.623, 3.502, 17.074], [1.491, 6.663, 20.447], [7.128, 1.606, 17.432], [8.721, 9.284, 15.143], [3.766, 10.06, 17.013], [1.92, 1.808, 16.85], [6.437, 9.798, 16.848], [8.633, 8.087, 18.483], [5.554, 3.405, 14.935], [5.277, 6.975, 16.158], [6.834, 6.155, 17.436], [4.773, 5.157, 15.4], [8.826, 6.543, 17.053], [1.522, 5.63, 16.511], [0.517, 9.156, 15.192], [10.096, 4.941, 17.289], [8.512, 0.193, 18.796], [5.305, 5.804, 10.783], [0.384, 9.861, 17.008], [4.912, 5.604, 18.949], [8.18, 2.852, 19.144], [7.864, 6.864, 15.135], [7.047, 3.815, 13.64], [5.461, 1.496, 16.038]]}, "structure_after_r2SCAN": {"cell_angstrom": [10.5, 10.5, 30.0], "elements": "O O O O O O Si Si O Si Si O Si Si O O O Si O O O O O Si O Si O O O O O O Si O O Si Si Si O Si O O O O Si O O O Si O O Si Si Si O Si O O O Si O Si O O O Si O O O Si O O O Hf O Hf O O Hf O O O O O Hf Hf O O O O O O Hf O Hf O O O O Hf O O O O O O Hf Hf Hf Hf O O Hf O O O Hf Hf O O O Hf O O O Hf Hf Hf O Hf O O O Hf Hf O O Hf O O O O O Hf Zr O O Bi O O Zr Bi O O Zr Bi Zr O O Bi O O O O O O", "tags": "0100101101011100000011111000011001011101100101010000111000100011111111112112211222121222121121121111222111121211222221222121222221211211121121111111111111111111111111", "positions_angstrom": [[6.141, 8.973, 7.675], [9.365, 3.254, 13.4], [9.391, 1.949, 9.435], [10.166, 5.298, 6.629], [1.077, 7.653, 10.105], [6.963, 2.756, 8.788], [8.331, 3.205, 9.549], [10.232, 6.26, 12.904], [1.742, 6.793, 5.857], [4.944, 9.166, 10.824], [8.683, 5.002, 7.235], [8.686, 0.214, 11.432], [8.222, 4.093, 12.588], [5.059, 10.756, 15.89], [5.403, 3.307, 6.83], [3.148, 7.397, 8.034], [1.824, 9.548, 8.358], [3.17, 6.574, 6.629], [3.683, 3.306, 8.808], [4.172, 9.455, 9.424], [5.966, 10.398, 11.329], [10.25, 0.659, 14.094], [2.279, 9.45, 14.168], [2.762, 3.589, 10.11], [3.909, 9.151, 12.1], [0.199, 6.823, 6.379], [8.494, 9.266, 6.951], [4.538, 7.1, 5.901], [6.724, 8.22, 5.38], [3.737, 3.865, 11.442], [0.533, 3.296, 15.585], [7.877, 6.436, 7.014], [0.592, 8.653, 8.945], [1.826, 4.928, 9.834], [10.077, 9.801, 9.428], [9.035, 0.41, 9.869], [3.497, 10.128, 13.314], [7.313, 10.308, 12.187], [7.638, 0.006, 9.189], [8.368, 8.224, 13.951], [4.991, 8.802, 18.641], [3.407, 5.007, 6.881], [8.854, 4.558, 8.808], [5.853, 7.86, 10.658], [5.357, 8.448, 6.318], [9.865, 7.818, 13.332], [4.016, 9.436, 6.66], [8.403, 1.619, 15.786], [8.147, 7.855, 6.169], [7.968, 3.675, 6.55], [6.979, 1.038, 6.842], [7.304, 10.127, 7.663], [2.891, 2.685, 12.429], [1.886, 6.352, 10.645], [7.445, 0.8, 13.494], [4.506, 4.257, 7.796], [0.11, 7.644, 7.781], [5.345, 5.358, 8.71], [7.419, 8.774, 12.795], [3.329, 9.028, 8.108], [9.567, 7.525, 5.401], [6.842, 2.643, 7.178], [7.978, 3.494, 11.105], [1.034, 6.142, 12.026], [4.769, 10.176, 14.398], [8.696, 0.676, 14.526], [3.938, 3.121, 13.77], [3.079, 1.07, 12.793], [2.08, 2.348, 10.873], [0.298, 3.675, 14.045], [0.16, 5.355, 14.216], [1.527, 3.313, 13.137], [10.234, 4.165, 24.334], [3.003, 9.155, 18.155], [10.222, 5.785, 20.651], [10.232, 10.856, 22.809], [4.983, 9.737, 22.521], [6.701, 5.903, 20.603], [4.941, 7.348, 20.204], [4.982, 7.015, 22.322], [4.983, 4.486, 22.512], [6.731, 4.166, 24.331], [1.676, 10.702, 18.85], [8.482, 9.741, 22.516], [4.872, 1.828, 20.234], [6.732, 5.604, 22.802], [10.235, 6.972, 24.274], [10.23, 1.722, 24.286], [3.105, 3.867, 17.158], [1.482, 9.736, 22.517], [10.219, 3.061, 20.526], [3.237, 5.85, 20.706], [1.482, 8.263, 23.906], [3.329, 0.618, 20.713], [3.432, 4.577, 18.995], [8.483, 4.491, 22.52], [10.18, 8.363, 20.368], [3.091, 8.284, 20.097], [8.535, 5.875, 18.789], [6.75, 9.79, 18.692], [4.99, 1.765, 22.325], [8.482, 7.018, 22.319], [3.23, 9.412, 24.336], [6.77, 0.786, 20.696], [5.722, 1.124, 18.529], [1.147, 8.176, 18.403], [6.64, 4.994, 18.565], [1.482, 3.017, 23.91], [8.474, 7.287, 20.26], [4.982, 8.265, 23.908], [1.509, 5.508, 18.776], [0.813, 2.74, 18.382], [10.235, 5.602, 22.802], [3.233, 6.969, 24.278], [1.487, 7.013, 22.32], [10.231, 9.413, 24.333], [3.232, 10.85, 22.808], [10.319, 9.75, 18.684], [6.732, 6.972, 24.277], [6.733, 9.414, 24.334], [8.484, 1.77, 22.325], [1.465, 1.729, 20.165], [1.484, 4.484, 22.516], [0.036, 7.637, 15.923], [3.234, 4.163, 24.333], [3.234, 5.602, 22.803], [8.482, 8.268, 23.904], [4.984, 3.018, 23.907], [3.235, 1.721, 24.277], [8.617, 1.809, 20.233], [1.479, 1.764, 22.328], [3.416, 6.68, 10.941], [6.819, 8.467, 20.296], [6.733, 10.856, 22.81], [10.158, 4.456, 19.008], [10.187, 0.502, 20.539], [8.851, 5.606, 12.359], [8.483, 3.018, 23.911], [3.035, 2.99, 20.121], [5.332, 3.642, 19.438], [6.737, 1.723, 24.285], [3.189, 7.607, 16.835], [6.566, 3.919, 16.809], [1.41, 7.115, 20.164], [7.124, 2.029, 17.2], [8.693, 9.507, 14.944], [3.738, 10.495, 16.798], [1.908, 2.153, 16.635], [6.398, 10.108, 16.625], [8.573, 8.494, 18.241], [5.391, 3.763, 14.784], [5.178, 7.369, 15.885], [6.746, 6.617, 17.226], [4.644, 5.551, 15.179], [8.77, 6.906, 16.813], [1.465, 5.978, 16.268], [0.486, 9.469, 14.967], [10.026, 5.305, 17.036], [8.463, 0.606, 18.553], [5.317, 5.835, 10.767], [0.357, 10.242, 16.755], [4.817, 6.035, 18.668], [8.121, 3.278, 18.865], [7.86, 7.064, 14.924], [6.866, 4.108, 13.455], [5.478, 1.84, 15.824]]}, "run_times": ["melt and quench of 2 cells with the learned potential PET-MAD, 64 runs (166 atoms): 2,964 to 5,564 s each on 4 vCPUs (AMD EPYC).", "r²SCAN relaxation, 128 runs (166 atoms): 110 to 725 s each on 16 vCPUs (AMD EPYC, Intel Xeon).", "HSE06 single point, 4 runs (166 atoms): 494 to 808 s each on 16 vCPUs (AMD EPYC, Intel Xeon)."]}